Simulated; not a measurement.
{"formula": "Au3In2Bi2", "space_group": "C2/m", "property": "relaxed structure and formation energy", "method": {"name": "r²SCAN+rVV10", "program": "our DFT code"}, "notes": ["DFT took every step of the relaxation. No distortion of lower symmetry was looked for, except any that an order of spins or orbitals brings, so the crystal may be unstable against one.", "The values with spin–orbit coupling rest on a further run, with no atom moved. All the others leave it out. In our tests on six compounds, our DFT code and VASP differed by 0.01 eV per atom on average in the coupling's effect on the formation energy.", "The hull is built from a list of measured and predicted phases of these elements, in the same method. Most of those were relaxed by a learned potential and then loosely by DFT, which in a few left the potential's cell as it was.", "In our tests the cohesive energies of 22 transition metals missed by 0.4 eV per atom on average, and a compound carries its elements' errors in proportion.", "Without spin–orbit coupling, which lowers free atoms of Tl, Pb, Bi and Po, the cohesive energy is too high.", "The states at the Fermi level are averaged over about 0.1 eV.", "A label such as Au1 counts that element's sites, in the structure's order.", "The formation energy is relative to fcc Au, fcc In and rhombohedral Bi.", "Our list of phases has no other structure of this formula, so none was compared."], "caution": "Some of these results are doubtful; see the notes after them.", "structure": {"cell": {"a": 14.245, "b": 4.186, "c": 5.78, "beta": 91.75}, "sites": [["Au", "2a", 0, 0, 0], ["Au", "4i", 0.254, 0, 0.8385], ["In", "4i", 0.4001, 0, 0.204], ["Bi", "4i", 0.1387, 0, 0.3669]], "relaxed_in": "r²SCAN+rVV10", "before_relaxation": {"source": "a calculated one from the Alexandria database", "space_group": "C2/m", "cell": {"a": 14.746, "b": 4.414, "c": 5.636, "beta": 92.02}, "sites": [["Au", "2a", 0, 0, 0], ["Au", "4i", 0.2538, 0, 0.8419], ["In", "4i", 0.4045, 0, 0.206], ["Bi", "4i", 0.1455, 0, 0.3562]]}}, "values": {"formation_energy_eV_per_atom": -0.048, "energy_above_hull_meV_per_atom": 108, "cohesive_energy_eV_per_atom": 3.17, "band_gap_eV": 0.0, "states_at_fermi_level_per_eV_per_atom": 0.37, "unenhanced_sommerfeld_coefficient_mJ_per_K2_per_mol_of_atoms": 0.87, "density_g_per_cm3": 11.94, "volume_Å3_per_atom": 24.61, "magnetic_order": "none", "formation_energy_with_spin_orbit_eV_per_atom": -0.033, "band_gap_with_spin_orbit_eV": 0.0, "states_at_fermi_level_with_spin_orbit_per_eV_per_atom": 0.35, "dimensions_of_bonding": 3, "is_polar": false, "nearest_neighbours_Å": {"Au–Au": 2.81, "Au–In": 2.81, "Au–Bi": 2.85}, "neighbours": {"Au1": "4 In at 2.81 Å and 2 Bi at 2.85 Å", "Au2": "2 Au at 2.81 Å, 3 Bi (2 at 2.87 and 1 at 3.14 Å) and 3 In (1 at 2.92 and 2 at 3.04 Å)", "In": "5 Au (2 at 2.81, 1 at 2.92 and 2 at 3.04 Å) and 2 Bi at 3.30 Å", "Bi": "4 Au (1 at 2.85, 2 at 2.87 and 1 at 3.14 Å) and 2 In at 3.30 Å"}, "shortest_distances_of_other_pairs_Å": {"In–In": 3.75}, "lowest_mixture_of_other_formulas": [{"formula": "Au2InBi", "space_group": "Pmmn", "share_of_atoms": 0.571, "formation_energy_eV_per_atom": -0.14, "structure_is_by_analogy": true}, {"formula": "AuIn", "space_group": "Cmcm", "share_of_atoms": 0.286, "formation_energy_eV_per_atom": -0.265, "structure_is_from": "OQMD"}, {"formula": "Bi", "share_of_atoms": 0.143}], "energy_above_that_mixture_meV_per_atom": 108, "lower_form_from_a_second_start": {"space_group": "C2/m", "cell": {"a": 16.375, "b": 4.405, "c": 4.924, "beta": 96.74}, "sites": [["Au", "2a", 0, 0, 0], ["Au", "4i", 0.2784, 0, 0.8768], ["In", "4i", 0.4265, 0, 0.2328], ["Bi", "4i", 0.1476, 0, 0.363]]}}, "notes_on_the_results": {"notes": ["Started from a learned potential's guess instead, DFT relaxes the crystal into another form, with space group C2/m and 25.19 Å³ per atom, which is 4 meV per atom lower.", "Neighbours in that form: Au1 has 4 In at 2.82 Å and 2 Bi at 2.83 Å. Au2 has 2 Au at 2.73 Å, 1 In at 2.82 Å and 4 Bi (2 at 2.84, 1 at 3.12 and 1 at 3.39 Å). In has 3 Au at 2.82 Å, 2 Bi at 3.29 Å and 1 In at 3.35 Å. Bi has 5 Au at 2.83 to 3.39 Å and 2 In at 3.29 Å.", "The other values and the later notes are of the crystal, and not of that form.", "No lower state came from starting with parallel spins."], "on_the_method": {"known_error": "On compounds with a large volume per atom in our tests, it missed measured formation enthalpies by 0.06 eV per atom and volumes by 1.7% on average. Its competing phases and elements may have used any of our builds. Put on one zero, their energies agreed within 0.13 meV per atom in nine of ten, but about one magnetic run in fifty ended in another state."}}, "run_times": {"relaxation_and_ground_state": ["The learned potential PET-MAD, first guess at the structure, which DFT may not use (7 atoms): 12 s on 4 vCPUs (AMD EPYC).", "Our DFT code, r²SCAN+rVV10 single point, 4 runs (7 atoms): from 11 s (60 k-points, spin-polarised) to 11 s (200 k-points, light settings) on 4 vCPUs, summing to 44 s.", "Our DFT code, r²SCAN+rVV10 single point, 6 runs (7 atoms): from 6 s (540 k-points) to 9 s (560 k-points) on 16 vCPUs, summing to 44 s.", "Our DFT code, r²SCAN+rVV10 relaxation, 5 runs (7 atoms, 6 steps): from 7 s (80 k-points) to 30 s (560 k-points) on 16 vCPUs (AMD EPYC), summing to 77 s.", "Our DFT code, r²SCAN+rVV10 single point with band energies (7 atoms, 288 k-points, bands at 353 k-points): 11 s on 16 vCPUs (AMD EPYC).", "Our DFT code, r²SCAN+rVV10 single point with density of states (7 atoms, 135 k-points, 1,080-point k-mesh for the density of states): 8 s on 16 vCPUs (AMD EPYC).", "Our DFT code, r²SCAN+rVV10+SOC single point with density of states (7 atoms, 135 k-points, 1,080-point k-mesh for the density of states): 32 s on 16 vCPUs (AMD EPYC).", "Together these used 50 vCPU-minutes."]}}